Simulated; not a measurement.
{"formula": "Sn2VI6", "space_group": "C2/m", "property": "relaxed structure and formation energy", "method": {"name": "r²SCAN+U+rVV10 (U = 1 eV on V)", "program": "our DFT code", "known_error": "On oxides and halides with a U in our tests, it missed measured formation enthalpies by 0.03 eV per atom and volumes by 2% on average. Its competing phases and elements may have used any of our builds. Put on one zero, their energies agreed within 0.13 meV per atom in nine of ten, but about one magnetic run in fifty ended in another state."}, "notes": ["A learned potential took the relaxation's first steps, and DFT finished it. No distortion of lower symmetry was looked for, except any that an order of spins or orbitals brings, so the crystal may be unstable against one.", "The values with spin–orbit coupling rest on a further run, with no atom moved and the spins started along c. All the others leave it out. In our tests on six compounds, our DFT code and VASP differed by 0.01 eV per atom on average in the coupling's effect on the formation energy.", "The hull is built from a list of measured and predicted phases of these elements, in the same method. Most of those were relaxed by a learned potential and then loosely by DFT, which in a few left the potential's cell as it was.", "The energies of the metals with a U, and of O₂, F₂ and Cl₂, each have a shift that is fitted to measured formation enthalpies.", "A label such as I1 counts that element's sites, in the structure's order.", "Our list of phases has no other structure of this formula, so none was compared.", "In our tests on five chlorides and bromides, the gap in r²SCAN with a U was up to 1.5 eV too narrow.", "With spin–orbit coupling a gap in r²SCAN+U+rVV10 is usually too narrow, so it needn't be nearer the real one than the gap without.", "r²SCAN+U+rVV10 can choose the wrong magnetic order, or give one to a crystal that really has none."], "caution": "Some of these results are doubtful; see the notes after them.", "values": {"formation_energy_eV_per_atom": -0.587, "energy_above_hull_meV_per_atom": 20, "band_gap_eV": 1.95, "gap_is_direct": true, "least_direct_gap_eV": 1.95, "density_g_per_cm3": 5.04, "volume_Å3_per_atom": 38.41, "magnetic_order": "ferromagnetic", "kind_of_order_is_decided_in_this_method": false, "net_moment_μB_per_formula_unit": 3.0, "formation_energy_with_spin_orbit_eV_per_atom": -0.567, "band_gap_with_spin_orbit_eV": 1.84, "dimensions_of_bonding": 2, "is_polar": false, "nearest_neighbours_Å": {"V–I": 2.89, "Sn–I": 3.12}, "neighbours": {"Sn": "6 I (1 at 3.12, 4 at 3.16 and 1 at 3.23 Å) [SnI₆ octahedron, angles 83 to 94°]", "V": "6 I (2 at 2.89 and 4 at 2.92 Å) [VI₆ octahedron, angles 85 to 95°]", "I1": "1 V at 2.89 Å and 2 Sn at 3.16 Å", "I2": "3 Sn (2 at 3.16 and 1 at 3.23 Å)", "I3": "2 V at 2.92 Å and 1 Sn at 3.12 Å"}, "lowest_mixture_of_other_formulas": [{"formula": "SnI2", "space_group": "P3m1", "share_of_atoms": 0.667, "formation_energy_eV_per_atom": -0.523, "structure_is_by_analogy": true}, {"formula": "VI2", "space_group": "P-3m1", "share_of_atoms": 0.333, "formation_energy_eV_per_atom": -0.774, "structure_is_from": "the Materials Project"}], "energy_above_that_mixture_meV_per_atom": 20}, "structure": {"cell": {"a": 16.088, "b": 4.306, "c": 10.285, "beta": 103.96}, "sites": [["Sn", "4i", 0.3349, 0, 0.6676], ["V", "2a", 0, 0, 0], ["I", "4i", 0.017, 0, 0.2859], ["I", "4i", 0.3106, 0, 0.3463], ["I", "4i", 0.3748, 0, 0.9799]], "relaxed_in": "r²SCAN+U+rVV10 (U = 1 eV on V)", "before_relaxation": {"source": "a calculated one from the Alexandria database", "space_group": "C2/m", "cell": {"a": 17.15, "b": 4.351, "c": 10.757, "beta": 106.83}, "sites": [["Sn", "4i", 0.3374, 0, 0.6677], ["V", "2a", 0, 0, 0], ["I", "4i", 0.0194, 0, 0.2723], ["I", "4i", 0.3006, 0, 0.3482], ["I", "4i", 0.3844, 0, 0.9729]]}}, "notes_on_the_results": {"notes": ["Another state ties with parallel spins, which are shown by convention.", "Through its 6 I, Sn shares edges with 4 Sn and 2 V. Through its 6 I, V shares edges with 4 Sn and 2 V.", "The strongest bonds, judged by their lengths, form layers, and the shortest contact between those is I–I at 4.13 Å.", "The formation energy is relative to grey Sn, V's fitted energy and solid I₂.", "The magnetic order is undecided, since the lowest states are too close to rank with confidence.", "The gap depends on the order: in r²SCAN+U+rVV10 and on the same k-points, another state, with opposed spins and no net moment, has a gap that is 0.16 eV wider.", "Occupations of the d shells' natural orbitals, out of 1 for each spin, with U = 1 eV on V: V, majority 0.99 × 3, 0.19, 0.18 and minority 0.13 × 2, 0.03 × 2, 0.02.", "The band gap is direct, at the zone-boundary point k = (1, 0, −0.5). Both edges of the gap belong to the majority spin. Here k is in the reciprocal axes of the conventional cell."]}, "run_times": {"relaxation_and_ground_state": ["The learned potential PET-OMat, first guess at the structure, which DFT may not use (9 atoms): 7 s on 4 vCPUs (AMD EPYC).", "Our DFT code, r²SCAN+U+rVV10 single point, 11 runs: from 9 s (9 atoms, 25 k-points, light settings) to 22 s (18 atoms, 12 k-points, spin-polarised, light settings) on 4 vCPUs (Intel Xeon), summing to 2.9 min.", "Our DFT code, r²SCAN+U+rVV10 single point, 12 runs (spin-polarised, light settings): from 7 s (9 atoms, 64 k-points) to 32 s (36 atoms, 12 k-points) on 16 vCPUs, summing to 3.0 min.", "Our DFT code, r²SCAN+U+rVV10 relaxation, 5 runs (spin-polarised): from 21 s (9 atoms, 36 k-points, 7 steps) to 36 s (18 atoms, 60 k-points, 2 steps) on 16 vCPUs (Intel Xeon), summing to 2.3 min.", "Our DFT code, r²SCAN+U+rVV10 single point with band energies, 4 runs (9 atoms, spin-polarised): from 6 s (25 k-points, bands at 16 k-points) to 28 s (120 k-points, bands at 34 k-points) on 16 vCPUs, summing to 71 s.", "Our DFT code, r²SCAN+U+rVV10+SOC single point with band energies, 2 runs (9 atoms, 25 k-points): 13 s (with a search for the band edges over many further k-points) and 23 s (bands at 16 k-points) on 16 vCPUs.", "Together these used 2.1 vCPU-hours."]}}